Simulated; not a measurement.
{"formula": "C9H14CdN3NaO10", "space_group": "P-1", "property": "Bader charges", "method": {"name": "r²SCAN+rVV10, with Bader's analysis of the density", "program": "our DFT code", "known_error": "In our tests on over 100 crystals, our DFT code's and VASP's mean charges of an element differed by 0.01 e in the median, and by about 0.3 e at most, in perchlorates, where our DFT code's match a calculation with all the electrons."}, "notes": ["Sites are numbered by element in the order of the structure's list, and are given only where an element's atoms differ by 0.05 e or more.", "A Bader charge is not an oxidation state: in a salt it's usually smaller, and in an alloy it also counts how the atoms share the space.", "Our own script averages the atoms' charges, and gives any maximum of the density on a bond between two like atoms of a non-metal or metalloid to those atoms.", "The remaining notes are on the crystal's structure and ground state.", "The gap in r²SCAN+rVV10 is typically 20 to 30% too narrow, by our tests."], "caution": "The crystal's structure or ground state is in some doubt; see the notes after the results.", "structure": {"cell": {"a": 7.923, "b": 9.568, "c": 9.769, "alpha": 94.92, "beta": 90.77, "gamma": 110.62}, "sites": [["Na", "2i", 0.0326, 0.3131, 0.1781], ["Cd", "2i", 0.5017, 0.6816, 0.7356], ["C", "2i", 0.0053, 0.6564, 0.3608], ["C", "2i", 0.0187, 0.2007, 0.578], ["C", "2i", 0.1743, 0.4635, 0.6821], ["C", "2i", 0.2212, 0.9399, 0.5919], ["C", "2i", 0.2293, 0.0213, 0.361], ["C", "2i", 0.3349, 0.1792, 0.849], ["C", "2i", 0.397, 0.2248, -0.0025], ["C", "2i", 0.4418, 0.0979, 0.7688], ["C", "2i", 0.4559, 0.1658, 0.53], ["O", "2i", 0.1498, 0.8527, 0.6761], ["O", "2i", 0.1574, 0.808, 0.0136], ["O", "2i", 0.1573, 0.0016, 0.2447], ["O", "2i", 0.1844, 0.5718, 0.7681], ["O", "2i", 0.219, 0.5502, 0.1043], ["O", "2i", 0.2779, 0.4217, 0.3488], ["O", "2i", 0.3152, 0.4526, 0.6279], ["O", "2i", 0.3389, 0.3174, 0.0639], ["O", "2i", 0.4073, 0.7249, 0.4362], ["O", "2i", 0.4985, 0.8284, 0.9458], ["N", "2i", 0.1517, 0.9222, 0.4585], ["N", "2i", 0.3745, 0.0642, 0.6246], ["N", "2i", 0.3817, 0.1386, 0.4002], ["H", "2i", 0.0732, 0.6137, 0.4364], ["H", "2i", 0.0906, 0.1614, 0.6521], ["H", "2i", 0.0907, 0.676, 0.2727], ["H", "2i", 0.0933, 0.2206, 0.4849], ["H", "2i", 0.1513, 0.8757, 0.0922], ["H", "2i", 0.1855, 0.6223, 0.0566], ["H", "2i", 0.1921, 0.1074, 0.8475], ["H", "2i", 0.2762, 0.5011, 0.0394], ["H", "2i", 0.2853, 0.8395, 0.9937], ["H", "2i", 0.2961, 0.4311, 0.4496], ["H", "2i", 0.3183, 0.5256, 0.3277], ["H", "2i", 0.3423, 0.2803, 0.8013], ["H", "2i", 0.4305, -0.0066, 0.8104], ["H", "2i", 0.4168, 0.8307, 0.2308]], "relaxed_in": "r²SCAN+rVV10", "starting_structure": "a measured one from the Crystallography Open Database"}, "values": {"mean_charges_e": {"Na": 0.91, "Cd": 1.34, "C": 1.1, "O": -1.26, "N": -1.3, "H": 0.31}, "charges_of_unlike_sites_e": {"C1": 0.0, "C2": 0.36, "C3": 1.67, "C4": 1.96, "C5": 1.95, "C6": -0.01, "C7": 1.69, "C8": 0.34, "C9": 1.95, "N1": -1.28, "N2": -1.29, "N3": -1.34, "H1": 0.07, "H2": 0.06, "H3": 0.08, "H4": 0.07, "H5": 0.63, "H6": 0.62, "H7": 0.07, "H8": 0.6, "H9": 0.63, "H10": 0.63, "H11": 0.63, "H12": 0.06, "H13": 0.1, "H14": 0.08}, "mean_basin_volumes_Å3": {"Na": 8.9, "Cd": 16.4, "C": 5.9, "O": 17.2, "N": 11.1, "H": 4.1}}, "ground_state": {"method": "r²SCAN+rVV10", "program": "our DFT code", "energy_above_hull_meV_per_atom": 99, "magnetic_order": "none"}, "notes_on_the_results": {"notes": ["The remaining notes are on the crystal's structure and ground state.", "Its volume ends 5% smaller than in the measured structure from which it began."]}, "run_times": {"this_property": ["Our DFT code, r²SCAN+rVV10 single point with Bader charges (76 atoms, 60 k-points): 55 s on 16 vCPUs (AMD EPYC)."]}}